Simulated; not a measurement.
{"formula": "Nb5Ge3B", "space_group": "P6_3/mcm", "property": "phonon spectrum", "method": {"name": "harmonic phonons by finite displacements in r²SCAN", "program": "The DFT code for the forces and phonopy 4.13 for the interpolation, with our own scripts for the force constants and sums", "known_error": "In our tests on crystals that r²SCAN makes metals without moments, the entropy at 298 K was typically 2% from the measured one and at worst 13% too low (13 crystals), the highest optical frequency at Γ, without any longitudinal shift, typically 4% and at worst 14% (14), and the zone's boundary wasn't tested."}, "notes": ["The force constants are from frozen waves at 4 distinct wavevectors, on a superlattice that is at least 10 Å across.", "The electrons are smeared by 0.15 eV, which weakens any anomaly that comes from the Fermi surface.", "The sums over the modes are given whether or not the crystal survives to each temperature, and leave out anharmonicity, thermal expansion and the electrons' part.", "The k-points can move a metal's low modes far: in our tests a denser mesh raised one by half in one metal, and made a large imaginary one real in another.", "An instability that the Fermi surface causes between the calculated wavevectors could be missed, as could a weak one to a uniform strain.", "The Debye temperature is that of a Debye spectrum with the same mean frequency, and can lie far from the usual one, which rests on the sound waves.", "The dispersion's lines are in the reciprocal axes of the conventional cell, and run from Γ up to the wave that doubles the primitive cell. A point with * is interpolated, which is least sure for the lowest branches, and can make a real mode imaginary."], "values": {"has_imaginary_modes": false, "highest_frequency_cm-1": 591, "optical_frequencies_at_gamma_cm-1": [119, 119, 125, 127, 129, 129, 130, 130, 132, 136, 136, 142, 158, 158, 167, 172, 176, 176, 178, 187, 187, 187, 187, 196, 197, 197, 202, 202, 203, 205, 228, 242, 242, 244, 244, 249, 250, 250, 256, 256, 260, 285, 285, 299, 321, 478, 514, 514, 538, 587, 587], "frequencies_at_zone_boundary_cm-1": {"M": [80, 82, 88, 92, 105, 126, 130, 133, 136, 139, 142, 142, 144, 147, 154, 156, 158, 160, 162, 167, 169, 173, 174, 175, 180, 181, 186, 196, 196, 202, 209, 214, 226, 228, 230, 237, 241, 241, 243, 243, 245, 250, 253, 275, 287, 288, 313, 320, 487, 525, 535, 543, 588, 591], "A": [109, 109, 109, 109, 119, 119, 121, 121, 121, 121, 147, 147, 150, 150, 150, 150, 160, 160, 163, 163, 163, 163, 174, 174, 186, 186, 186, 186, 218, 218, 221, 221, 221, 221, 234, 234, 252, 252, 252, 252, 256, 256, 273, 273, 273, 273, 284, 284, 523, 523, 566, 566, 566, 566], "L": [109, 109, 119, 119, 123, 123, 133, 133, 136, 136, 141, 141, 147, 147, 148, 148, 152, 152, 168, 168, 175, 175, 176, 176, 190, 190, 199, 199, 204, 204, 209, 209, 218, 218, 237, 237, 239, 239, 248, 248, 253, 253, 276, 276, 286, 286, 287, 287, 517, 517, 557, 557, 565, 565]}, "dispersion_cm-1": {"(ζ, 0, 0)": {"ζ = 0": [0, 0, 0, 119, 119, 125, 127, 129, 129, 130, 130, 132, 136, 136, 142, 159, 159, 167, 172, 176, 176, 178, 187, 187, 187, 187, 196, 197, 197, 202, 202, 203, 205, 228, 242, 242, 244, 244, 249, 250, 250, 256, 256, 260, 285, 285, 299, 321, 478, 514, 514, 538, 587, 587], "ζ = 1/4*": [46, 46, 81, 109, 113, 116, 122, 127, 131, 132, 132, 141, 144, 146, 152, 154, 158, 162, 168, 174, 176, 176, 178, 180, 185, 187, 193, 195, 197, 200, 207, 217, 218, 224, 231, 241, 242, 243, 243, 245, 248, 252, 255, 272, 286, 286, 306, 321, 483, 519, 525, 541, 587, 589], "ζ = 1/2": [80, 82, 88, 92, 105, 126, 130, 133, 136, 139, 142, 142, 144, 147, 154, 156, 158, 160, 162, 167, 169, 173, 174, 175, 180, 181, 186, 196, 196, 202, 209, 214, 226, 228, 230, 237, 241, 241, 243, 243, 245, 250, 253, 275, 287, 288, 313, 320, 487, 525, 535, 543, 588, 591]}, "(ζ, ζ, 0)": {"ζ = 0": [0, 0, 0, 119, 119, 125, 127, 129, 129, 130, 130, 132, 136, 136, 142, 159, 159, 167, 172, 176, 176, 178, 187, 187, 187, 187, 196, 197, 197, 202, 202, 203, 205, 228, 242, 242, 244, 244, 249, 250, 250, 256, 256, 260, 285, 285, 299, 321, 478, 514, 514, 538, 587, 587], "ζ = 1/3*": [85, 89, 89, 97, 110, 110, 121, 135, 135, 139, 139, 142, 152, 152, 152, 163, 163, 168, 169, 169, 170, 170, 177, 177, 178, 178, 182, 187, 191, 196, 203, 219, 219, 231, 233, 233, 236, 236, 244, 249, 251, 251, 256, 278, 278, 293, 317, 317, 490, 531, 531, 545, 589, 589], "ζ = 1/2": [80, 82, 88, 92, 105, 126, 130, 133, 136, 139, 142, 142, 144, 147, 154, 156, 158, 160, 162, 167, 169, 173, 174, 175, 180, 181, 186, 196, 196, 202, 209, 214, 226, 228, 230, 237, 241, 241, 243, 243, 245, 250, 253, 275, 287, 288, 313, 320, 487, 525, 535, 543, 588, 591]}, "(0, 0, ζ)": {"ζ = 0": [0, 0, 0, 119, 119, 125, 127, 129, 129, 130, 130, 132, 136, 136, 142, 159, 159, 167, 172, 176, 176, 178, 187, 187, 187, 187, 196, 197, 197, 202, 202, 203, 205, 228, 242, 242, 244, 244, 249, 250, 250, 256, 256, 260, 285, 285, 299, 321, 478, 514, 514, 538, 587, 587], "ζ = 1/4*": [59, 59, 92, 116, 116, 125, 126, 126, 131, 135, 135, 143, 144, 144, 147, 155, 155, 161, 161, 163, 180, 180, 184, 187, 187, 187, 188, 188, 191, 206, 211, 211, 220, 227, 232, 232, 245, 250, 250, 251, 251, 262, 262, 264, 281, 281, 290, 311, 494, 533, 533, 536, 584, 584], "ζ = 1/2": [109, 109, 109, 109, 119, 119, 121, 121, 121, 121, 147, 147, 150, 150, 150, 150, 160, 160, 163, 163, 163, 163, 174, 174, 186, 186, 186, 186, 218, 218, 221, 221, 221, 221, 234, 234, 252, 252, 252, 252, 256, 256, 273, 273, 273, 273, 284, 284, 523, 523, 566, 566, 566, 566]}}, "density_of_states": {"bin_width_cm-1": 40, "percent_of_modes": [0, 1, 8, 24, 21, 14, 14, 7, 0, 0, 0, 0, 2, 5, 4]}, "mean_frequency_cm-1": 228, "mean_frequency_by_element_cm-1": {"Nb": 188, "Ge": 197, "B": 526}, "debye_temperature_of_the_mean_frequency_K": 438, "widest_gap_cm-1": 157, "branch_groups": [{"branches": 48, "range_cm-1": [0, 321], "kinetic_energy_percent": {"Nb": 62, "Ge": 37}}, {"branches": 6, "range_cm-1": [478, 591], "kinetic_energy_percent": {"B": 95}}], "zero_point_energy_meV_per_atom": 42.5, "vibrational_free_energy_meV_per_atom": {"50 K": 42, "100 K": 40, "200 K": 27, "298 K": 3, "600 K": -109, "1000 K": -317}, "vibrational_entropy_J_per_K_mol_atoms": {"50 K": 1.4, "100 K": 7.1, "200 K": 18.5, "298 K": 27.0, "600 K": 43.3, "1000 K": 55.8}, "isochoric_heat_capacity_J_per_K_mol_atoms": {"50 K": 4.2, "100 K": 12.6, "200 K": 19.8, "298 K": 22.2, "600 K": 24.2, "1000 K": 24.7}, "isochoric_specific_heat_at_298_K_J_per_g_K": 0.288, "mean_on_site_force_constant_N_per_m": {"Nb": 217, "Ge": 182, "B": 181}, "rms_displacement_along_one_axis_at_298_K_Å": {"Nb": 0.058, "Ge": 0.063, "B": 0.073}, "rms_displacement_along_one_axis_at_0_K_Å": {"Nb": 0.033, "Ge": 0.036, "B": 0.057}, "rms_displacement_by_axis_at_298_K_Å": {"Nb": {"c": 0.059, "perpendicular to c": 0.057}, "Ge": {"c": 0.073, "perpendicular to c": 0.058}, "B": {"c": 0.08, "perpendicular to c": 0.068}}}, "structure": {"cell": {"a": 7.743, "c": 5.325}, "sites": [["Nb", "4d", "1/3", "2/3", 0], ["Nb", "6g", 0.2442, 0, 0.25], ["Ge", "6g", 0.5993, 0, 0.25], ["B", "2b", 0, 0, 0]], "relaxed_in": "r²SCAN", "starting_structure": "a calculated one from the Materials Project"}, "ground_state": {"method": "r²SCAN", "program": "dft", "energy_above_hull_meV_per_atom": 0, "magnetic_order": "none"}, "notes_on_the_results": {"notes": ["The zone's boundary is listed only where a wave doubles the cell. The softest mode there has 53% of its kinetic energy on Nb and 47% on Ge, and moves the atoms mostly along c. Ge moves furthest."]}, "run_times": {"this_property": ["r²SCAN single point, 30 runs: from 24 s (18 atoms, 480 k-points) to 5.2 min (36 atoms, 240 k-points) on 16 vCPUs (Intel Xeon), summing to 1.7 h.", "phonopy, phonon spectrum and thermal properties from given force constants (18 atoms): 2 s on 4 vCPUs (Intel Xeon).", "phonopy, phonon density of states from given force constants (18 atoms): 1 s on 4 vCPUs (Intel Xeon).", "phonopy, phonon dispersion from given force constants (18 atoms): 1 s on 4 vCPUs (Intel Xeon).", "Together these used 27 vCPU-hours."]}}